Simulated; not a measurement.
{"series": "Selective deposition: a molecule's loss from a layer of BuSH [butanethiol] on bare Pt(111), by each co-reactant", "what_changes": "the co-reactant", "about": "These values are gathered from the members' own records, and the series may have further members that aren't given here. A pair of members is compared in the methods that have both. The methods disagree on it if two put it in opposite orders, each by more than any stated margin, and it's otherwise too close to tell if one is within that margin. Signs are counted likewise. A percentage is null where the mean size is within the margin. Agreement between methods doesn't show that they're right.", "quantities": [{"quantity": "the energy of the fastest reaction's top, from the reactants, in eV", "methods_and_checks": ["Each member is the first loss from one small, full layer, of a molecule from its better-held half (or of the nearest pairs, for a disulfide). A molecule's going back as it came is left out of the losses by heat. Which sorts were searched depends on what lies near those molecules, such as a proton of the face's, so a difference between members may be their packings' doing. A lower path, or another reaction altogether, may exist. Plane-wave PAW DFT on slabs in the DFT code. Learned potentials proposed the structures, r²SCAN+rVV10 converged them, and any other method is a single point on those. Energies have no zero-point terms. The fastest of the searched reactions is taken for each member, by transition-state theory at 250 °C and 10 Pa, so its sort can change along the series. No rate can exceed the gas's collisions with a site. A star marks what is bound to the surface, and an amorphous face is one small patch, whose sites may not be typical. A product can fall back until its by-product leaves, or until a further step uses it up, which is assumed to take a second. An H atom that splits off an arriving molecule on a metal is assumed not to return. This method's transition states missed our check against measurements: r²SCAN+rVV10 put 18 of 19, mostly of small molecules on silicon and metals, lower against the gas than experiments do, and was off by 0.38 eV on average (76% of their mean size, or 3.7 decades in a rate at 250 °C), and rev-vdW-DF2 by 0.30 eV (59%). A second check judged r²SCAN+rVV10's mean errors by pass marks that we fixed beforehand. Its measurements are mostly of small molecules, and its desorptions mostly of weakly bound ones, near 200 K. The 55 free-energy barriers to desorption from metals were 22% off, mostly too high, which passes, but is no better than guessing one value for all (rev-vdW-DF2 was 30% off, mostly too low, and misses). Without Au and Ag r²SCAN+rVV10's error is 32%, which would miss. The 31 on bare oxides and graphite were 18% off, which passes (rev-vdW-DF2 was 29% off, and misses). The 20 prefactors of desorption were 1.5 decades off, mostly too high, which only just passes, but is no better than guessing one value for all. The 16 free-energy barriers to a first reaction on metals were 26% off, mostly too low, which misses (rev-vdW-DF2 was 26% off, mostly too low, and misses). The 14 free-energy barriers to a layer's decomposition on metals were 51% off, mostly too high, which misses, and is no better than guessing one value for all (rev-vdW-DF2 was 50% off, and misses). The worst was four times too high, in a perfect layer that left its fragments no free site, and 3 more layers gave no value. The 10 chances that a precursor reacts at a collision were 4.2 decades off, too high in 8, which misses, and is no better than guessing one value for all (rev-vdW-DF2 was 4.0 decades off, too high in 8, and misses). About half of those references are our estimates from the dose that saturates a face, whereas the calculation is for its best site. The 12 chances that H₂ or CH₄ reacts at a collision with a metal were 1.6 decades off, too high in 12, which passes (rev-vdW-DF2 was 1.0 decades off, too high in 10, and passes). The 43 full layers' densities were 27% off, which misses. On metals the outcome was right for 42 of 43 molecules that react on heating, and 18 of 27 that leave whole, which misses. Another 5 of its slowest cases hadn't ended. No rate was checked for a precursor of Mo, Ru or Hf, on a native oxide, or for any precursor on a layer. These are calculated steps on ideal slabs, and no forecast of whether or where a film grows, even where the methods agree. A rule that we built on such steps called 22 of 50 published cases of selective deposition rightly (44%), where always saying “no selectivity” gets 25."], "members": [{"member": "H₂ [hydrogen]", "note": "C₄H₉S* + H₂ → BuSH + H*. In r²SCAN+rVV10 its products lie 0.42 eV above that top, which can matter more to its rate. Its cell is the wider one. The layer is crowded, in that its weakest molecule gains 1.0 eV less than a lone one in r²SCAN+rVV10. Any one molecule's loss can relieve that, so a fast loss may only thin the layer.", "r²SCAN+rVV10": 0.7, "rev-vdW-DF2": 0.77, "optB88-vdW": 0.83}, {"member": "H₂O [water]", "note": "C₄H₉S* + H₂O → BuSH + OH*. In r²SCAN+rVV10 its products lie 0.39 eV above that top, which can matter more to its rate. Its cell is the wider one. The layer is crowded, in that its weakest molecule gains 1.0 eV less than a lone one in r²SCAN+rVV10. Any one molecule's loss can relieve that, so a fast loss may only thin the layer.", "r²SCAN+rVV10": 1.63, "rev-vdW-DF2": 1.68, "optB88-vdW": 1.59}], "agreement": {"margin": 0.03, "all methods": {"on_each_member's_sign": {"agree": 2, "disagree": 0}, "on_each_pair's_order": {"agree": 1, "disagree": 0}}, "rev-vdW-DF2 against r²SCAN+rVV10": {"on_each_member's_sign": {"agree": 2, "disagree": 0}, "on_each_pair's_order": {"agree": 1, "disagree": 0}, "mean_difference": 0.06, "mean_absolute_difference_as_percent_of_the_mean_size": 5.2, "mean_absolute_difference_in_changes_between_members_as_percent_of_their_mean_size": 2.2}, "optB88-vdW against r²SCAN+rVV10": {"on_each_member's_sign": {"agree": 2, "disagree": 0}, "on_each_pair's_order": {"agree": 1, "disagree": 0}, "mean_difference": 0.045, "mean_absolute_difference_as_percent_of_the_mean_size": 7.3, "mean_absolute_difference_in_changes_between_members_as_percent_of_their_mean_size": 18.3}}}, {"quantity": "the fastest reaction's barrier from the bound molecule, in eV", "methods_and_checks": ["Each member is the first loss from one small, full layer, of a molecule from its better-held half (or of the nearest pairs, for a disulfide). A molecule's going back as it came is left out of the losses by heat. Which sorts were searched depends on what lies near those molecules, such as a proton of the face's, so a difference between members may be their packings' doing. A lower path, or another reaction altogether, may exist. Plane-wave PAW DFT on slabs in the DFT code. Learned potentials proposed the structures, r²SCAN+rVV10 converged them, and any other method is a single point on those. Energies have no zero-point terms. The fastest of the searched reactions is taken for each member, by transition-state theory at 250 °C and 10 Pa, so its sort can change along the series. No rate can exceed the gas's collisions with a site. A star marks what is bound to the surface, and an amorphous face is one small patch, whose sites may not be typical. A product can fall back until its by-product leaves, or until a further step uses it up, which is assumed to take a second. An H atom that splits off an arriving molecule on a metal is assumed not to return. This method's transition states missed our check against measurements: r²SCAN+rVV10 put 18 of 19, mostly of small molecules on silicon and metals, lower against the gas than experiments do, and was off by 0.38 eV on average (76% of their mean size, or 3.7 decades in a rate at 250 °C), and rev-vdW-DF2 by 0.30 eV (59%). A second check judged r²SCAN+rVV10's mean errors by pass marks that we fixed beforehand. Its measurements are mostly of small molecules, and its desorptions mostly of weakly bound ones, near 200 K. The 55 free-energy barriers to desorption from metals were 22% off, mostly too high, which passes, but is no better than guessing one value for all (rev-vdW-DF2 was 30% off, mostly too low, and misses). Without Au and Ag r²SCAN+rVV10's error is 32%, which would miss. The 31 on bare oxides and graphite were 18% off, which passes (rev-vdW-DF2 was 29% off, and misses). The 20 prefactors of desorption were 1.5 decades off, mostly too high, which only just passes, but is no better than guessing one value for all. The 16 free-energy barriers to a first reaction on metals were 26% off, mostly too low, which misses (rev-vdW-DF2 was 26% off, mostly too low, and misses). The 14 free-energy barriers to a layer's decomposition on metals were 51% off, mostly too high, which misses, and is no better than guessing one value for all (rev-vdW-DF2 was 50% off, and misses). The worst was four times too high, in a perfect layer that left its fragments no free site, and 3 more layers gave no value. The 10 chances that a precursor reacts at a collision were 4.2 decades off, too high in 8, which misses, and is no better than guessing one value for all (rev-vdW-DF2 was 4.0 decades off, too high in 8, and misses). About half of those references are our estimates from the dose that saturates a face, whereas the calculation is for its best site. The 12 chances that H₂ or CH₄ reacts at a collision with a metal were 1.6 decades off, too high in 12, which passes (rev-vdW-DF2 was 1.0 decades off, too high in 10, and passes). The 43 full layers' densities were 27% off, which misses. On metals the outcome was right for 42 of 43 molecules that react on heating, and 18 of 27 that leave whole, which misses. Another 5 of its slowest cases hadn't ended. No rate was checked for a precursor of Mo, Ru or Hf, on a native oxide, or for any precursor on a layer. These are calculated steps on ideal slabs, and no forecast of whether or where a film grows, even where the methods agree. A rule that we built on such steps called 22 of 50 published cases of selective deposition rightly (44%), where always saying “no selectivity” gets 25."], "members": [{"member": "H₂ [hydrogen]", "note": "C₄H₉S* + H₂ → BuSH + H*. In r²SCAN+rVV10 its products lie 0.42 eV above that top, which can matter more to its rate. Its cell is the wider one. The layer is crowded, in that its weakest molecule gains 1.0 eV less than a lone one in r²SCAN+rVV10. Any one molecule's loss can relieve that, so a fast loss may only thin the layer.", "rev-vdW-DF2": 0.81, "optB88-vdW": 0.88}, {"member": "H₂O [water]", "note": "C₄H₉S* + H₂O → BuSH + OH*. In r²SCAN+rVV10 its products lie 0.39 eV above that top, which can matter more to its rate. Its cell is the wider one. The layer is crowded, in that its weakest molecule gains 1.0 eV less than a lone one in r²SCAN+rVV10. Any one molecule's loss can relieve that, so a fast loss may only thin the layer.", "r²SCAN+rVV10": 1.92, "rev-vdW-DF2": 1.84, "optB88-vdW": 1.81}]}, {"quantity": "the fastest reaction's effective free-energy barrier G at 250 °C and 10 Pa, in eV, such that its rate for a site is (kT/h) exp(−G/kT)", "methods_and_checks": ["Each member is the first loss from one small, full layer, of a molecule from its better-held half (or of the nearest pairs, for a disulfide). A molecule's going back as it came is left out of the losses by heat. Which sorts were searched depends on what lies near those molecules, such as a proton of the face's, so a difference between members may be their packings' doing. A lower path, or another reaction altogether, may exist. Plane-wave PAW DFT on slabs in the DFT code. Learned potentials proposed the structures, r²SCAN+rVV10 converged them, and any other method is a single point on those. Energies have no zero-point terms. The fastest of the searched reactions is taken for each member, by transition-state theory at 250 °C and 10 Pa, so its sort can change along the series. No rate can exceed the gas's collisions with a site. A star marks what is bound to the surface, and an amorphous face is one small patch, whose sites may not be typical. A product can fall back until its by-product leaves, or until a further step uses it up, which is assumed to take a second. An H atom that splits off an arriving molecule on a metal is assumed not to return. This method's transition states missed our check against measurements: r²SCAN+rVV10 put 18 of 19, mostly of small molecules on silicon and metals, lower against the gas than experiments do, and was off by 0.38 eV on average (76% of their mean size, or 3.7 decades in a rate at 250 °C), and rev-vdW-DF2 by 0.30 eV (59%). A second check judged r²SCAN+rVV10's mean errors by pass marks that we fixed beforehand. Its measurements are mostly of small molecules, and its desorptions mostly of weakly bound ones, near 200 K. The 55 free-energy barriers to desorption from metals were 22% off, mostly too high, which passes, but is no better than guessing one value for all (rev-vdW-DF2 was 30% off, mostly too low, and misses). Without Au and Ag r²SCAN+rVV10's error is 32%, which would miss. The 31 on bare oxides and graphite were 18% off, which passes (rev-vdW-DF2 was 29% off, and misses). The 20 prefactors of desorption were 1.5 decades off, mostly too high, which only just passes, but is no better than guessing one value for all. The 16 free-energy barriers to a first reaction on metals were 26% off, mostly too low, which misses (rev-vdW-DF2 was 26% off, mostly too low, and misses). The 14 free-energy barriers to a layer's decomposition on metals were 51% off, mostly too high, which misses, and is no better than guessing one value for all (rev-vdW-DF2 was 50% off, and misses). The worst was four times too high, in a perfect layer that left its fragments no free site, and 3 more layers gave no value. The 10 chances that a precursor reacts at a collision were 4.2 decades off, too high in 8, which misses, and is no better than guessing one value for all (rev-vdW-DF2 was 4.0 decades off, too high in 8, and misses). About half of those references are our estimates from the dose that saturates a face, whereas the calculation is for its best site. The 12 chances that H₂ or CH₄ reacts at a collision with a metal were 1.6 decades off, too high in 12, which passes (rev-vdW-DF2 was 1.0 decades off, too high in 10, and passes). The 43 full layers' densities were 27% off, which misses. On metals the outcome was right for 42 of 43 molecules that react on heating, and 18 of 27 that leave whole, which misses. Another 5 of its slowest cases hadn't ended. No rate was checked for a precursor of Mo, Ru or Hf, on a native oxide, or for any precursor on a layer. These are calculated steps on ideal slabs, and no forecast of whether or where a film grows, even where the methods agree. A rule that we built on such steps called 22 of 50 published cases of selective deposition rightly (44%), where always saying “no selectivity” gets 25."], "members": [{"member": "H₂ [hydrogen]", "note": "C₄H₉S* + H₂ → BuSH + H*. In r²SCAN+rVV10 its products lie 0.42 eV above that top, which can matter more to its rate. In r²SCAN+rVV10 that rate is 10^-3.6 s⁻¹. Its cell is the wider one. The layer is crowded, in that its weakest molecule gains 1.0 eV less than a lone one in r²SCAN+rVV10. Any one molecule's loss can relieve that, so a fast loss may only thin the layer.", "rev-vdW-DF2": 1.8, "optB88-vdW": 1.85}, {"member": "H₂O [water]", "note": "C₄H₉S* + H₂O → BuSH + OH*. In r²SCAN+rVV10 its products lie 0.39 eV above that top, which can matter more to its rate. In r²SCAN+rVV10 that rate is 10^-14.5 s⁻¹. Its cell is the wider one. The layer is crowded, in that its weakest molecule gains 1.0 eV less than a lone one in r²SCAN+rVV10. Any one molecule's loss can relieve that, so a fast loss may only thin the layer.", "r²SCAN+rVV10": 2.85, "rev-vdW-DF2": 2.91, "optB88-vdW": 2.82}]}]}